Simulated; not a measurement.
{"formula": "La2Zn3Ga5", "space_group": "P-4m2", "property": "electric field gradients and quadrupole couplings", "method": {"name": "r²SCAN", "program": "dft", "known_error": "In our tests on 74 crystals, 83 quadrupole couplings of various elements lay typically 10% from the measured ones, and within 25% four times in five, though small ones can be far off."}, "notes": ["The gradients are for atoms at rest. Vzz is the tensor's principal value of largest size. A coupling is the size of eQVzz/h, for the isotope's tabulated quadrupole moment Q (Stone, IAEA, INDC(NDS)-0833, 2021). A site's number counts its element's sites in the structure's order."], "caution": "Some of these results are doubtful; see the notes after them.", "structure": {"cell": {"a": 4.342, "c": 10.449}, "sites": [["La", "2g", 0, 0.5, 0.2477], ["Zn", "1a", 0, 0, 0], ["Zn", "2g", 0, 0.5, 0.8738], ["Ga", "1b", 0.5, 0.5, 0], ["Ga", "1c", 0.5, 0.5, 0.5], ["Ga", "1d", 0, 0, 0.5], ["Ga", "2g", 0, 0.5, 0.6384]], "relaxed_in": "r²SCAN", "starting_structure": "a calculated one from the Alexandria database"}, "values": {"sites": {"La": {"Vzz_1e21_V_per_m2": 4.69, "asymmetry": 0.61, "isotope": "139La", "quadrupole_coupling_size_MHz": 23.4, "highest_NQR_line_MHz": 4.81}, "Zn1": {"Vzz_1e21_V_per_m2": -4.42, "asymmetry": 0.0, "isotope": "67Zn", "quadrupole_coupling_size_MHz": 13.0, "highest_NQR_line_MHz": 3.91}, "Zn2": {"Vzz_1e21_V_per_m2": 0.96, "asymmetry": 0.48, "isotope": "67Zn", "quadrupole_coupling_size_MHz": 2.83, "highest_NQR_line_MHz": 0.815}, "Ga1": {"Vzz_1e21_V_per_m2": -5.73, "asymmetry": 0.0, "Vzz_axis": "along c", "isotope": "69Ga", "quadrupole_coupling_size_MHz": 23.7, "highest_NQR_line_MHz": 11.8}, "Ga2": {"Vzz_1e21_V_per_m2": -5.94, "asymmetry": 0.0, "Vzz_axis": "along c", "isotope": "69Ga", "quadrupole_coupling_size_MHz": 24.6, "highest_NQR_line_MHz": 12.3}, "Ga3": {"Vzz_1e21_V_per_m2": -6.2, "asymmetry": 0.0, "Vzz_axis": "along c", "isotope": "69Ga", "quadrupole_coupling_size_MHz": 25.6, "highest_NQR_line_MHz": 12.8}, "Ga4": {"Vzz_1e21_V_per_m2": -1.14, "asymmetry": 0.45, "Vzz_axis": "along c (towards a neighbouring Zn)", "isotope": "69Ga", "quadrupole_coupling_size_MHz": 4.69, "highest_NQR_line_MHz": 2.43}}}, "ground_state": {"method": "r²SCAN", "program": "dft", "energy_above_hull_meV_per_atom": 30, "magnetic_order": "none"}, "notes_on_the_results": {"notes": ["By Löwdin's projections, Ga1's p orbital along the axis of Vzz holds 1.04 electrons, and the two across it 1.03 each on average; Ga2's p orbital along the axis of Vzz holds 0.78 electrons, and the two across it 0.63 each on average; Ga3's p orbital along the axis of Vzz holds 0.78 electrons, and the two across it 0.63 each on average. These counts move charge from anions to cations, so they compare only between sites with like neighbours, and to about 0.03 electron. In our tests an imbalance of under 0.2 electron followed the gradient poorly.", "At La, Zn1 and Zn2, a coarser mesh of k-points may change the gradient by up to a quarter, or by 0.04 × 10²¹ V/m² where it is small.", "The remaining notes are on the crystal's structure and ground state.", "Another structure of this formula, one from Alexandria in space group Ibam, lies 30 meV per atom below the crystal."]}, "run_times": {"this_property": ["r²SCAN single point with electric field gradients, 2 runs (10 atoms): 23 s (968 k-points) and 27 s (1,960 k-points) on 16 vCPUs.", "r²SCAN single point (10 atoms, 432 k-points): 29 s on 4 vCPUs (AMD EPYC).", "Together these used 15 vCPU-minutes."]}}